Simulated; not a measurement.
{"formula": "Ag2ZnScF7", "space_group": "Imm2", "property": "Seebeck coefficient against doping and temperature", "of": {"carriers": "electrons"}, "method": {"name": "Boltzmann equation at a constant relaxation time, on r²SCAN's bands with spin–orbit coupling", "program": "The DFT code and BoltzTraP2 26.3.1", "known_error": "In our only tests with gaps over 1 eV in r²SCAN, on three oxides and TiCoSb, whose gaps reach 2.2 eV, it fell short of all 14 measured coefficients, typically by a third."}, "notes": ["BoltzTraP2 interpolated the bands from 79 k-points that symmetry leaves distinct, and misses further points near the edges by about 1 meV.", "Each mass is that of one parabolic band with as many electrons and the same conductivity or Seebeck coefficient.", "The values without an axis are for grains of all orientations side by side.", "While one sign of carrier conducts, the coefficient depends on how the relaxation time changes with energy, and not on its length. The second set of values has scattering in proportion to the density of states, which in doped crystals missed measurements by more, nearly always falling short, and sometimes had the wrong sign.", "The highest power factor is sought among the dopings of 10¹⁷ to 10²¹ per cm³ that give the coefficient the carriers' own sign, and leave the Fermi level within 0.5 eV of the gap.", "Doping only moves the Fermi level in the static crystal's bands, which is crude at 10²¹ per cm³. Phonon drag and polarons are left out, and whether the crystal can be so doped or so heated isn't calculated.", "The remaining notes are on the crystal's structure and ground state.", "r²SCAN puts Cu's and Ag's filled d levels too high, so such a compound's gap is typically 1 to 2 eV too narrow, and can close."], "caution": "Some of these results are doubtful; see the notes after them.", "structure": {"cell": {"a": 7.445, "b": 10.61, "c": 7.785}, "sites": [["Ag", "4c", 0.2431, 0, 0], ["Ag", "4d", 0, 0.2635, 0.2146], ["Zn", "4c", 0.2477, 0, 0.4661], ["Sc", "4d", 0, 0.2485, 0.7186], ["F", "2a", 0, 0, 0.3762], ["F", "2b", 0, 0.5, 0.0489], ["F", "4d", 0, 0.1552, 0.948], ["F", "4d", 0, 0.3474, 0.4932], ["F", "8e", 0.1979, 0.133, 0.6458], ["F", "8e", 0.1999, 0.3663, 0.7857]], "relaxed_in": "r²SCAN", "starting_structure": "a calculated one from the Materials Cloud three-dimensional crystals database, as copied in the data set Massive Atomic Diversity"}, "values": {"net_doping_per_cm3": [1e+18, 1e+19, 1e+20, 1e+21], "seebeck_coefficient_microvolt_per_K": {"300 K": [-424, -232, -79, null], "600 K": [-515, -318, -140, null], "900 K": [-568, -371, -184, null]}, "seebeck_coefficient_with_scattering_by_density_of_states_microvolt_per_K": {"300 K": [-375, -188, -53, null], "600 K": [-466, -271, -102, null], "900 K": [-518, -322, -140, null]}, "seebeck_coefficient_by_axis_microvolt_per_K": {"a": {"300 K": [-424, -232, -80, null], "600 K": [-515, -319, -141, null], "900 K": [-569, -372, -185, null]}, "b": {"300 K": [-424, -232, -79, null], "600 K": [-515, -318, -140, null], "900 K": [-568, -371, -184, null]}, "c": {"300 K": [-424, -232, -79, null], "600 K": [-514, -318, -139, null], "900 K": [-566, -369, -182, null]}}, "conductivity_over_relaxation_time_1e18_per_ohm_m_s": {"300 K": [0.047, 0.47, 4.6, null], "600 K": [0.046, 0.46, 4.5, null], "900 K": [0.045, 0.45, 4.4, null]}, "conductivity_over_relaxation_time_by_axis_1e18_per_ohm_m_s": {"a": {"300 K": [0.048, 0.48, 4.7, null], "600 K": [0.047, 0.47, 4.6, null], "900 K": [0.046, 0.46, 4.5, null]}, "b": {"300 K": [0.047, 0.47, 4.6, null], "600 K": [0.046, 0.46, 4.5, null], "900 K": [0.045, 0.45, 4.4, null]}, "c": {"300 K": [0.047, 0.47, 4.6, null], "600 K": [0.046, 0.46, 4.5, null], "900 K": [0.045, 0.45, 4.4, null]}}, "fermi_level_above_the_conduction_band_bottom_eV": {"300 K": [-0.06, 0.0, 0.13, null], "600 K": [-0.18, -0.06, 0.11, null], "900 K": [-0.32, -0.14, 0.08, null]}, "conductivity_mass_in_electron_masses": {"300 K": [0.59, 0.6, 0.61, null], "600 K": [0.61, 0.61, 0.62, null], "900 K": [0.62, 0.63, 0.64, null]}, "seebeck_mass_in_electron_masses": {"300 K": [0.58, 0.59, 0.59, null], "600 K": [0.59, 0.59, 0.59, null], "900 K": [0.59, 0.59, 0.6, null]}, "highest_power_factor_over_relaxation_time_1e10_W_per_m_K2_s": {"300 K": 3.2, "600 K": 8.8, "900 K": 16}, "doping_at_that_power_factor_per_cm3": {"300 K": 4e+19, "600 K": 1e+20, "900 K": 2e+20}, "seebeck_coefficient_at_that_power_factor_microvolt_per_K": {"300 K": -133, "600 K": -135, "900 K": -135}, "gap_of_these_bands_eV": 2.32}, "ground_state": {"method": "r²SCAN", "program": "dft", "energy_above_hull_meV_per_atom": 12, "magnetic_order": "none"}, "notes_on_the_results": {"notes": ["The bands have a gap of 2.32 eV, against a gap of 2.38 eV without spin–orbit coupling.", "Within 0.3 eV of their bottom, the conduction bands have minima at Γ (one valley).", "A null Seebeck coefficient at one doping is where the Fermi level would lie over 0.5 eV beyond the gap, which wasn't calculated."]}, "run_times": {"this_property": ["r²SCAN+SOC single point with band energies, 3 runs (22 atoms, 3×3×3 k-mesh): from 27 s (bands at 21 k-points) to 68 s (bands at 71 k-points) on 16 vCPUs (AMD EPYC), summing to 2.1 min.", "BoltzTraP2, band interpolation and Boltzmann transport (22 atoms, 36 bands, 79 irreducible k-points): 10 s on 4 vCPUs (AMD EPYC).", "BoltzTraP2, band interpolation and search for valleys (22 atoms, 36 bands, 79 irreducible k-points): 3 s on 4 vCPUs (AMD EPYC).", "Together these used 35 vCPU-minutes."]}}